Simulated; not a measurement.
{"formula": "CsYCdSe3", "space_group": "Cmcm", "property": "point defect", "of": {"defect": "Mg on Y's site"}, "method": {"name": "r²SCAN+rVV10 supercell at one k-point, searched from several starting structures in PBEsol, corrected for its size, and set against HSE06's band edges", "program": "VASP 6.6.1, with our DFT code for the band edges and the permittivity, and pydefect 0.10.1 for the correction", "known_error": "Twenty-four acceptors' levels were 0.26 eV from measured ones on average, and mostly too deep, and localised holes were up to 0.8 eV too deep; formation energies were 0.5 eV off for Schottky and Frenkel pairs, nearly all in halides, and a like calculation of neutral oxygen vacancies was 0.8 eV off."}, "notes": ["Charges from +1 to −1 were calculated, in a supercell of 48 atoms whose images lie 10.2 Å apart. There, at one mean-value k-point, away from Γ, VASP relaxed nine defect structures with PBEsol, and then, with r²SCAN+rVV10, the best at each charge that the defect held. A relaxation stops, often at its first step in the second functional, once it is predicted to gain under 4 meV more in the first or 8 meV in the second, and that gain is counted. One that runs out of steps may have up to 50 meV left. The size correction (after Kumagai and Oba) uses a static permittivity of 7.0 to 13.3 by axis.", "This Mg has no valence electron left to give once the defect's charge is −1, so at +1 the further holes are on the host's atoms. Only the nearest neighbours are listed, so longer bonds may be left out. HSE06 often makes so wide a gap too narrow, by a few tenths of an eV or, in the widest, by over 2 eV, so levels may lie further from one edge or both than is given, and one just inside the true gap may be missed. The edges' error also passes into the formation energies of charged states, and of those with a shallow or localised carrier.", "The remaining notes are on the crystal's structure and ground state.", "The gap in r²SCAN+rVV10 is typically 20 to 30% too narrow, by our tests."], "caution": "Some of these results are doubtful; see the notes after them.", "structure": {"cell": {"a": 4.247, "b": 15.82, "c": 11.094}, "sites": [["Cs", "4c", 0, 0.2571, 0.25], ["Y", "4a", 0, 0, 0], ["Cd", "4c", 0, 0.5431, 0.25], ["Se", "4c", 0, 0.9407, 0.25], ["Se", "8f", 0, 0.379, 0.5444]], "relaxed_in": "r²SCAN+rVV10", "starting_structure": "a measured one from the Crystallography Open Database"}, "values": {"host_band_gap_eV": 3.14, "stable_charges": [1, 0, -1], "transition_levels": [{"charges": "+1/0", "above_valence_band_eV": null, "below_conduction_band_eV": null}, {"charges": "0/-1", "above_valence_band_eV": 0.84, "below_conduction_band_eV": 2.3, "kind": "hole localised at the defect"}], "formation_energy_with_fermi_level_at_valence_band_top_eV": {"+1": 0.67, "0": 0.79, "-1": 1.62}, "formation_energy_with_fermi_level_in_mid_gap_eV": 0.05, "growth_for_these_energies": {"favours_the_defect": "most", "chemical_potentials_from_elements_at_0_K_eV": {"Mg": -2.88, "Y": -5.58}, "in_equilibrium_with": ["solid CsYSe₂ (structure by analogy)", "solid MgSe from the Materials Project", "solid MgSe₂ from the Materials Project", "solid Cs₂Cd₃Se₄ (structure by analogy)"]}, "unpaired_electrons": {"+1": 0, "0": 1, "-1": 0}, "capture_of_a_carrier": {"charge_before": 0, "captures": "electron", "zero_phonon_line_eV": 2.3, "relaxation_energy_eV": 0.97, "mean_phonon_energy_meV": 18, "huang_rhys_factor": 54.4, "classical_barrier_to_nonradiative_capture_eV": 0.46, "emission_peak_if_radiative_eV": 1.33, "emission_width_at_300_K_eV": 0.54}}, "ground_state": {"method": "r²SCAN+rVV10", "program": "our DFT code", "energy_above_hull_meV_per_atom": 0, "magnetic_order": "none"}, "notes_on_the_results": {"notes": ["Aligned by the mean electrostatic potential, HSE06's valence-band top lies 0.28 eV below r²SCAN+rVV10's, and its conduction-band bottom 0.19 eV above r²SCAN+rVV10's, whose gap is 2.66 eV with the supercell's settings. Unless it is said below, a deep level stays put while those edges move, so its depth changes by that edge's shift.", "The level (+1/0) isn't settled, since if the localised hole comes out too deep, it comes out too near the valence band. The crossing (+1/−1) doesn't depend on that, and lies 0.48 eV above the valence-band top. At the level (0/−1) the hole is localised on a pair of Se that were 3.86 Å apart. Its energy is taken from the orbital that it empties, in the distorted cell with that orbital filled, since r²SCAN would spread it out, and moves with the valence-band top from r²SCAN to HSE06.", "At a charge of −1, it has 6 Se at 2.80 to 2.96 Å, where Y had 6 Se at 2.90 to 2.93 Å. At a charge of +1, it has 6 Se at 2.58 to 2.97 Å, where Y had 6 Se at 2.90 to 2.93 Å, and lies 0.6 Å off the site, and 2 Se atoms have moved 0.8 Å towards the defect's site, and two Se have formed a bond of 2.43 Å. At a charge of 0 the defect has the localised hole. It is shared by two Se, which close from 3.86 to 3.21 Å and hold 44% of its orbital each.", "At a charge of 0 the defect can capture an electron from the conduction-band bottom, which frees 2.30 eV. The atoms then move, by 6.2 amu^½ Å in mass-weighted distance, and give 0.97 eV to phonons, so the emission peaks at 1.33 eV. Of that relaxation, 0.18 eV is the correction for the cell's size, mostly for the ions' polarisation beyond it. The motion and its forces are only those within the cell. By the forces that set off that motion, the phonons' mean energy is 18 meV, and so the Huang–Rhys factor is 54. That makes the band 0.31 eV wide at half its height in the cold, and 0.54 eV at 300 K. The two states' parabolas cross 0.46 eV up, which is the classical barrier to capture without light. Any error in HSE06's gap passes into these energies. Stiff modes rule the phonons' mean energy, so the Huang–Rhys factor is a lower bound. In our tests in GaN, this method's emission peaks were 0.15 to 0.9 eV too low.", "These numbers aren't settled, and are only for information. Counted from the valence-band top, the runs put the level (+1/0) at 0.12 eV.", "With the Fermi level less than 1.51 eV below the conduction-band bottom its energy is below zero, so it would form until it had pushed the Fermi level back."]}, "run_times": {"this_property": ["Our DFT code, r²SCAN single point, 2 runs (12 atoms): 15 s (24 k-points) and 19 s (120 k-points) on 4 vCPUs (AMD EPYC).", "Our DFT code, r²SCAN single point with band energies (12 atoms, 24 k-points, bands at 49 k-points): 9 s on 16 vCPUs (Intel Xeon).", "Our DFT code, r²SCAN single point with band energies (12 atoms, 24 k-points, bands at 8 k-points): 12 s on 4 vCPUs (AMD EPYC).", "Our DFT code, HSE06 single point with band energies (12 atoms, 24 k-points, bands at 1 k-point): 77 s on 16 vCPUs (AMD EPYC).", "Our DFT code, r²SCAN single point with band energies (12 atoms, 81 k-points, bands at 4 k-points): 21 s on 4 vCPUs (Intel Xeon).", "Our DFT code, r²SCAN DFPT Γ-point phonons, permittivity and Born charges with their ground state (12 atoms, 40 k-points, further k-points of its own for the field's response): 59 s on 16 vCPUs (AMD EPYC).", "pydefect, finite-size charge corrections, 14 runs: 1 to 3 s each on 4 vCPUs, summing to 28 s.", "Its runs, timed or not, include those on the perfect crystal, and any on an element, but not those behind its hull of competing phases."]}}